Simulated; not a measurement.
{"material": "amorphous SiO₂/largely crystalline HfO₂ with an oxide layer of 75% Pm and 25% Mg", "family": "dipole layers between amorphous silica and largely crystalline hafnia", "design": {"dopant": "Pm", "codopant": "Mg", "share": 25}, "added_cations_1e14_per_cm2": {"Mg": 1.81, "Pm": 5.44}, "method": "Learned potentials made this structure. NEP89 quenched the two films, and PET-MAD relaxed them, and then, with every mass set to 25 u, melted the middle of the stack at 5000 K, held it at 3200 K for 4.5 ps, cooled it to 1400 K in 9 ps and then to 100 K, and relaxed it. r²SCAN in our DFT code at 500 eV (PAW, Γ point, dipole correction) then relaxed it for up to 12 steps, towards 0.12 eV/Å. Atoms tagged 0 stayed where the potentials put them, and those tagged 2 moved as one body. The undoped stacks' and crystalline oxides' values were calculated beforehand in our DFT code, with the same PAW files. A threshold shift is the vacuum step of a blank, which is the same stack with a layer of HfO₂, less this stack's. The learned potential is poor for open 4f shells, so it melted La in place of Pm, and only the DFT relaxation tells the two apart. There Pm is trivalent, with its 4f electrons held in the core, so their levels are left out of the gap.", "check_against_measurements": "This method missed its check: for six elements, differences between mean shifts were 0.32 V off, where 0.25 was allowed and predicting no change gives 0.44. That supports a large change's direction, and not its size. The other quantities are unchecked. No measured shift was compared for Pm.", "limits": "There is no silicon channel, gate metal or fixed charge, and the layer was put at the interface by hand. The potentials have no explicit long-range electrostatics. PET-MAD's energies favour large dipoles more than r²SCAN's do, so it probably exaggerates differences between layers. The slab's free faces can set its gap. The melt's height is fixed by an assumed volume for each oxide, which the added thickness mostly repeats.", "note": "This is one small glass. Its step scatters from glass to glass by 0.6 to 1.2 V, depending on the layer, so only the mean of many is a prediction. A state's shares are as our DFT code divides it among the atoms, and another division would give other shares.", "caution": "Some of these results are doubtful; see the notes after them.", "zero_of_the_shifts": "The blank only adds HfO₂ to HfO₂, which should shift nothing, yet its vacuum step lies 0.26 ± 0.05 V from that of the stack with no layer, for an unknown cause. So the zero of these shifts is unsure by about that much, and those from the blank were mostly more negative than the measured ones.", "threshold_shift_of_all_cells_V": {"mean": -0.619, "standard_error": 0.078, "cells": 128, "mean_from_the_stack_with_no_layer": -0.355}, "r2SCAN": {"vacuum_step_hafnia_less_silica_eV": 0.994, "slab_gap_eV": 1.555, "highest_filled_state_shares": {"O": 0.94, "Si": 0.0, "Hf": 0.01, "Pm": 0.05, "Mg": 0.0}, "lowest_empty_state_shares": {"O": 0.48, "Si": 0.52, "Hf": 0.0, "Pm": 0.0, "Mg": 0.0}, "threshold_shift_V": -2.514, "largest_force_left_eV_per_angstrom": 0.105, "dopants": {"Mg": {"effective_coordination_number": 4.37, "oxygen_bond_angstrom": 2.05, "share_of_its_oxygens_on_Si": 0.5, "share_of_its_oxygens_on_Hf": 0.5}, "Pm": {"effective_coordination_number": 5.64, "oxygen_bond_angstrom": 2.359, "share_of_its_oxygens_on_Si": 0.52, "share_of_its_oxygens_on_Hf": 0.43}}, "Si_O_Si_bridges": 42, "oxygens_on_one_Si": 11, "O_O_bonds": 0}, "structure_from_the_learned_potentials": {"cell_angstrom": [10.5, 10.5, 29.0], "elements": "O Si O Si O O O Si O O Si Si O O Si Si O Si O Si O O O O O O Si O O Si Si O Si O O O O O O O O O Si O Si Si Si Si O O O O O O O O Si Si O O O O Si Si O O Si O O O O Si O O Hf O Hf O O O O O O O Hf Hf O Hf O O O O O O O O O O O Hf O Hf O O O Hf Hf O Hf O Hf O O O O Hf O O O O O Hf Hf Hf O Hf O Hf O O O O O Hf Hf O Hf Hf Hf O Hf O Hf O Pm O O O Pm Mg O O Pm O O Pm O O Pm Mg O O Pm", "tags": "1001101011100111000101100011100111001000000110010111100010001011001111101211211111111112221221112222222121112221222121212221111122212112222111221111111111111111111", "positions_angstrom": [[6.153, 1.092, 12.21], [8.084, 5.656, 6.565], [2.458, 1.23, 7.761], [0.421, 1.525, 12.081], [4.206, 6.372, 9.933], [4.621, 7.228, 5.47], [2.501, 2.853, 9.806], [8.967, 0.831, 7.149], [2.599, 4.821, 11.454], [3.878, 6.841, 12.532], [2.855, 3.244, 11.319], [7.81, 8.662, 6.767], [7.625, 8.585, 8.4], [8.391, 6.882, 10.546], [3.151, 6.317, 11.22], [6.351, 8.955, 9.267], [8.011, 5.58, 8.194], [2.859, 3.557, 5.732], [8.404, 7.239, 6.238], [9.082, 5.517, 14.273], [5.014, 1.647, 7.208], [7.719, 5.863, 15.051], [0.108, 0.668, 13.378], [6.356, 9.006, 6.135], [0.539, 3.223, 7.93], [4.599, 8.04, 7.933], [5.918, 2.395, 11.318], [9.2, 4.454, 10.203], [5.006, 6.557, 14.983], [5.016, 5.669, 5.884], [3.93, 6.607, 8.36], [6.612, 8.696, 10.785], [1.237, 7.386, 9.212], [1.841, 2.404, 12.269], [9.648, 1.973, 6.201], [4.716, 5.544, 7.462], [0.642, 0.613, 10.72], [10.43, 6.488, 8.917], [6.643, 5.344, 5.8], [5.637, 10.237, 8.723], [2.336, 6.854, 8.118], [2.965, 3.714, 7.344], [6.07, 1.26, 8.355], [7.134, 3.429, 11.553], [3.6, 6.662, 14.177], [10.417, 3.417, 6.411], [4.815, 8.59, 6.404], [8.233, 8.32, 11.287], [9.85, 0.458, 8.444], [9.245, 9.34, 10.492], [7.351, 0.498, 14.634], [5.204, 9.634, 13.727], [1.861, 7.18, 10.7], [3.967, 4.629, 5.137], [7.546, 1.38, 7.708], [0.984, 8.976, 9.009], [5.977, 0.548, 13.775], [3.644, 0.997, 6.619], [3.87, 9.921, 6.189], [9.304, 4.615, 6.18], [4.422, 2.979, 11.68], [1.226, 3.705, 5.428], [9.016, 5.865, 9.463], [8.711, 3.853, 11.639], [8.76, 9.914, 6.362], [3.258, 1.998, 5.372], [10.443, 10.087, 9.68], [2.591, 7.836, 14.647], [5.92, 2.084, 9.71], [9.692, 2.59, 11.89], [1.133, 9.062, 16.482], [2.073, 2.758, 8.296], [10.216, 4.678, 18.137], [3.254, 8.939, 22.041], [8.564, 3.483, 18.363], [8.513, 7.512, 20.101], [1.501, 7.824, 22.327], [1.469, 7.558, 20.189], [3.232, 10.048, 18.085], [5.231, 3.688, 16.352], [1.567, 10.306, 19.941], [8.508, 4.939, 19.996], [3.269, 2.297, 18.193], [1.545, 3.737, 16.434], [3.263, 0.921, 19.678], [3.276, 6.195, 19.713], [4.972, 2.32, 20.208], [10.252, 10.411, 23.429], [8.501, 4.009, 23.855], [5.0, 4.008, 23.863], [3.226, 7.57, 18.226], [8.503, 1.203, 23.804], [1.504, 9.263, 23.853], [5.051, 7.523, 20.174], [2.057, 1.294, 15.279], [1.516, 5.039, 19.934], [10.251, 8.939, 22.04], [8.5, 9.261, 23.855], [5.001, 6.452, 23.806], [3.253, 5.159, 23.431], [10.249, 1.162, 21.845], [3.254, 10.408, 23.432], [1.498, 6.453, 23.798], [8.484, 2.021, 19.985], [1.498, 1.204, 23.802], [10.406, 0.984, 19.743], [10.24, 6.094, 19.74], [10.474, 2.137, 18.116], [6.752, 10.409, 23.432], [3.254, 3.689, 22.041], [8.5, 2.573, 22.329], [7.104, 9.789, 18.789], [6.748, 3.69, 22.042], [3.253, 1.162, 21.849], [5.002, 9.26, 23.859], [1.593, 3.587, 18.461], [6.746, 6.413, 21.85], [5.34, 9.219, 16.562], [6.749, 8.94, 22.039], [1.529, 2.319, 20.193], [10.251, 6.411, 21.845], [8.5, 7.824, 22.329], [6.75, 5.158, 23.433], [1.469, 8.84, 18.462], [6.845, 4.659, 18.113], [8.53, 8.499, 18.146], [6.703, 7.293, 18.024], [5.028, 8.802, 18.46], [1.504, 4.011, 23.855], [3.253, 6.412, 21.848], [5.005, 1.203, 23.808], [6.34, 1.972, 18.081], [8.503, 6.45, 23.799], [4.95, 3.576, 18.408], [6.791, 6.093, 19.705], [10.253, 3.687, 22.04], [5.002, 7.822, 22.33], [1.503, 2.573, 22.328], [10.252, 5.159, 23.428], [8.32, 2.814, 16.524], [6.58, 0.947, 19.741], [10.366, 7.305, 18.102], [5.001, 2.572, 22.332], [6.75, 1.164, 21.848], [1.083, 6.016, 16.032], [8.65, 8.774, 16.188], [10.046, 4.406, 14.939], [8.8, 5.005, 12.742], [3.341, 9.94, 15.569], [6.585, 1.987, 16.061], [8.315, 8.426, 12.844], [10.091, 6.815, 14.352], [6.726, 8.286, 14.878], [2.737, 5.307, 14.422], [3.26, 4.849, 18.128], [10.262, 9.095, 14.56], [4.921, 10.266, 19.934], [5.063, 1.541, 14.694], [3.369, 3.131, 15.042], [6.242, 5.358, 16.183], [9.93, 9.85, 18.734], [5.031, 5.022, 19.898], [10.382, 2.222, 15.576]]}, "structure_after_r2SCAN": {"cell_angstrom": [10.5, 10.5, 29.0], "elements": "O Si O Si O O O Si O O Si Si O O Si Si O Si O Si O O O O O O Si O O Si Si O Si O O O O O O O O O Si O Si Si Si Si O O O O O O O O Si Si O O O O Si Si O O Si O O O O Si O O Hf O Hf O O O O O O O Hf Hf O Hf O O O O O O O O O O O Hf O Hf O O O Hf Hf O Hf O Hf O O O O Hf O O O O O Hf Hf Hf O Hf O Hf O O O O O Hf Hf O Hf Hf Hf O Hf O Hf O Pm O O O Pm Mg O O Pm O O Pm O O Pm Mg O O Pm", "tags": "1001101011100111000101100011100111001000000110010111100010001011001111101211211111111112221221112222222121112221222121212221111122212112222111221111111111111111111", "positions_angstrom": [[6.115, 0.975, 12.063], [8.084, 5.656, 6.565], [2.458, 1.23, 7.761], [0.421, 1.483, 12.058], [4.223, 6.319, 9.902], [4.621, 7.228, 5.47], [2.528, 2.8, 9.796], [8.967, 0.831, 7.149], [2.547, 4.794, 11.359], [4.02, 6.713, 12.44], [2.85, 3.221, 11.32], [7.81, 8.662, 6.767], [7.625, 8.585, 8.4], [8.389, 6.852, 10.524], [3.175, 6.265, 11.187], [6.394, 8.994, 9.304], [8.011, 5.58, 8.194], [2.859, 3.557, 5.732], [8.404, 7.239, 6.238], [9.359, 5.492, 14.122], [5.014, 1.647, 7.208], [8.042, 5.87, 14.95], [0.094, 0.636, 13.357], [6.356, 9.006, 6.135], [0.539, 3.223, 7.93], [4.599, 8.04, 7.933], [5.911, 2.359, 11.301], [9.168, 4.387, 10.125], [5.373, 6.308, 14.751], [5.016, 5.669, 5.884], [3.93, 6.607, 8.36], [6.664, 8.696, 10.805], [1.244, 7.386, 9.22], [1.822, 2.381, 12.248], [9.648, 1.973, 6.201], [4.716, 5.544, 7.462], [0.676, 0.573, 10.707], [10.43, 6.488, 8.917], [6.643, 5.344, 5.8], [5.637, 10.237, 8.723], [2.336, 6.854, 8.118], [2.965, 3.714, 7.344], [6.07, 1.26, 8.355], [7.14, 3.373, 11.584], [3.915, 6.387, 14.077], [10.417, 3.417, 6.411], [4.815, 8.59, 6.404], [8.276, 8.281, 11.276], [9.85, 0.458, 8.444], [9.252, 9.317, 10.463], [7.425, 0.241, 14.376], [5.29, 9.355, 13.5], [1.904, 7.189, 10.694], [3.967, 4.629, 5.137], [7.546, 1.38, 7.708], [0.984, 8.976, 9.009], [6.016, 0.289, 13.591], [3.644, 0.997, 6.619], [3.87, 9.921, 6.189], [9.304, 4.615, 6.18], [4.421, 2.962, 11.682], [1.226, 3.705, 5.428], [9.023, 5.836, 9.458], [8.725, 3.792, 11.583], [8.76, 9.914, 6.362], [3.258, 1.998, 5.372], [10.447, 10.077, 9.672], [2.93, 7.503, 14.694], [5.912, 2.13, 9.674], [9.683, 2.509, 11.787], [1.308, 8.87, 16.199], [2.073, 2.758, 8.296], [10.443, 4.372, 17.894], [3.496, 8.633, 21.742], [8.771, 3.188, 18.093], [8.755, 7.214, 19.795], [1.744, 7.519, 22.028], [1.692, 7.275, 19.884], [3.43, 9.782, 17.777], [5.527, 3.44, 16.09], [1.807, 10.032, 19.646], [8.733, 4.643, 19.722], [3.53, 2.042, 17.851], [1.766, 3.578, 16.194], [3.492, 0.658, 19.36], [3.515, 5.926, 19.421], [5.206, 2.033, 19.9], [10.494, 10.106, 23.131], [8.743, 3.703, 23.557], [5.242, 3.703, 23.564], [3.44, 7.299, 17.931], [8.746, 0.897, 23.506], [1.746, 8.957, 23.554], [5.285, 7.242, 19.874], [2.242, 1.07, 15.086], [1.758, 4.765, 19.66], [10.493, 8.633, 21.741], [8.743, 8.955, 23.556], [5.244, 6.146, 23.507], [3.495, 4.853, 23.133], [10.491, 0.856, 21.546], [3.496, 10.102, 23.133], [1.741, 6.147, 23.5], [8.738, 1.729, 19.711], [1.74, 0.899, 23.503], [10.644, 0.705, 19.446], [10.469, 5.8, 19.442], [10.72, 1.843, 17.797], [6.994, 10.104, 23.133], [3.496, 3.383, 21.742], [8.742, 2.268, 22.031], [7.345, 9.505, 18.54], [6.99, 3.384, 21.743], [3.496, 0.856, 21.551], [5.244, 8.954, 23.56], [1.827, 3.336, 18.202], [6.989, 6.107, 21.551], [5.536, 9.053, 16.31], [6.992, 8.635, 21.741], [1.778, 2.035, 19.884], [10.494, 6.105, 21.546], [8.743, 7.518, 22.03], [6.992, 4.852, 23.135], [1.683, 8.571, 18.188], [7.098, 4.414, 17.845], [8.751, 8.22, 17.89], [6.916, 7.035, 17.717], [5.242, 8.534, 18.175], [1.747, 3.705, 23.556], [3.495, 6.106, 21.549], [5.247, 0.897, 23.509], [6.682, 1.753, 17.834], [8.745, 6.144, 23.5], [5.214, 3.317, 18.149], [7.027, 5.824, 19.42], [10.495, 3.381, 21.741], [5.244, 7.516, 22.032], [1.746, 2.267, 22.029], [10.495, 4.853, 23.13], [8.57, 2.599, 16.208], [6.825, 0.662, 19.465], [10.617, 7.007, 17.765], [5.243, 2.266, 22.033], [6.992, 0.858, 21.549], [1.383, 5.856, 15.751], [8.777, 8.654, 15.957], [10.322, 4.346, 14.717], [8.925, 4.978, 12.623], [3.493, 9.71, 15.378], [6.837, 1.711, 15.8], [8.431, 8.337, 12.825], [10.42, 6.755, 14.129], [6.876, 8.126, 14.736], [3.087, 5.003, 14.255], [3.516, 4.579, 17.858], [10.332, 9.005, 14.47], [5.142, 10.001, 19.614], [5.113, 1.225, 14.568], [3.595, 2.876, 15.026], [6.556, 5.136, 15.964], [10.156, 9.544, 18.502], [5.282, 4.744, 19.629], [10.676, 2.172, 15.382]]}, "notes_on_the_results": {"known_limit": "Where our DFT code holds a lanthanide's 4f shell in the core, it uses pslibrary's PAW files with an added f projector. That projector was set by agreement with VASP, so a repeat in VASP isn't wholly independent. "}, "run_times": ["melt and quench of 2 cells with the learned potential PET-MAD, 64 runs (163 atoms): 2,687 to 6,973 s each on 4 vCPUs (AMD EPYC, Intel Xeon).", "r²SCAN relaxation in our DFT code, 128 runs (163 atoms): 160 to 1,145 s each on 16 vCPUs (AMD EPYC, Intel Xeon).", "HSE06 single point in our DFT code, 4 runs (163 atoms): 549 to 961 s each on 16 vCPUs (AMD EPYC, Intel Xeon)."]}